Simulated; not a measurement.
{"formula": "ThO2", "space_group": "Fm-3m", "property": "the band gap in the modified Becke–Johnson potential, a semilocal stand-in for a hybrid", "method": {"name": "the mBJ potential, starting from the crystal as relaxed in r²SCAN", "program": "VASP 6.6.1", "run_in": "mBJ", "in_general": "Tran and Blaha's potential (2009) is made for gaps. It is self-consistent on the ground state's structure and magnetic order, without spin–orbit coupling. In our tests against measured gaps, it erred by 0.2 eV without bias for 29 common s–p semiconductors, where r²SCAN was 0.55 too low. mBJ averaged 0.7 too low for wide-gap insulators, 0.4 for empty d shells and 1.3 for copper(I). Open d shells can be far off. VASP gives the potential and its levels, and our own scripts find the band edges.", "caveats": ["The authors of mBJ fitted its two parameters to the measured band gaps of 23 solids, and this crystal may have been among them."]}, "values": {"band_gap_in_mBJ_in_eV": 5.38, "excess_of_the_least_direct_gap_over_the_band_gap_in_mBJ_in_eV": 0.08}, "structure": {"cell": {"a": 5.602}, "sites": [["Th", "4a", 0, 0, 0], ["O", "8c", 0.25, 0.25, 0.25]], "relaxed_in": "r²SCAN", "starting_structure": "a measured one from the Crystallography Open Database"}, "notes_on_the_results": {"notes": ["Band gap in mBJ, by VASP, on the structure that r²SCAN gave: 5.38 eV, indirect, from a point near k = (0.52, 0.52, 0) to a point near k = (0.66, 0.66, 0.02). At their nearest, the two edges' k-points lie 0.23 Å⁻¹ apart. The least direct gap is 5.46 eV, at a point near k = (0.59, 0.59, 0). Here k is in the reciprocal axes of the conventional cell.", "The potential's strength c, which follows from the cell's mean of |∇ρ|/ρ, is 1.38. Becke and Johnson's own potential has c = 1.", "Band gap in r²SCAN itself, by our DFT code in the ground state: 4.91 eV, indirect, from a point near k = (0.52, 0.52, 0) to a point near k = (0.66, 0.66, 0)."]}, "run_times": {"this_calculation": ["VASP, mBJ ground state and band-edge search (3 atoms, 6×6×6 k-mesh): 52 s on 16 vCPUs (AMD EPYC)."]}}